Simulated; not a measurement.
{"formula": "C8H12CaN2O8", "space_group": "P2_1/c", "property": "relaxed structure and formation energy", "method": {"name": "r²SCAN+rVV10", "program": "dft", "known_error": "On molecular and organic crystals with hydrogen in our tests, none with a Hubbard U, it put 14 formation energies 0.1 eV per atom below their measured enthalpies, and made volumes 5% too small, on average. Its competing phases and elements may have used one too. Put on one zero, their energies agreed within 0.13 meV per atom in nine of ten, but about one magnetic run in fifty ended in another state."}, "notes": ["The hull is built from a list of measured and predicted phases of these elements, in the same method. Most of those were relaxed by a learned potential and then loosely by DFT, which in a few left the potential's cell as it was.", "The formation energy leaves out zero-point energy, which matters with so much hydrogen.", "An organic compound can lie far above the hull and still keep, since its bonds change only over high barriers.", "The groups are judged by their atoms' distances, and leave out bonds to metals.", "A label such as C1 counts that element's sites, in the structure's order.", "The formation energy is relative to fcc Ca, graphite, O₂ molecules, N₂ molecules and H₂ molecules.", "Our list of phases has no other structure of this formula, so none was compared.", "The gap in r²SCAN+rVV10 is typically 20 to 30% too narrow, by our tests."], "values": {"formation_energy_eV_per_atom": -0.844, "energy_above_hull_meV_per_atom": 129, "cohesive_energy_eV_per_atom": 4.85, "band_gap_eV": 4.67, "gap_is_direct": false, "least_direct_gap_eV": 4.91, "density_g_per_cm3": 1.87, "volume_Å3_per_atom": 8.71, "magnetic_order": "none", "covalent_groups_of_non_metals_per_formula_unit": {"C8H8N2O6": 1, "H2O": 2}, "dimensions_of_bonding": 3, "is_polar": false, "nearest_neighbours_Å": {"O–H": 0.98, "C–H": 1.09, "C–O": 1.24, "C–N": 1.33, "Ca–O": 2.32}, "neighbours": {"Ca": "6 O (2 at 2.32 and 4 at 2.33 Å) [CaO₆ octahedron]", "C1 and C4": "2 H at 1.09 to 1.10 Å (107 to 108° apart), 1 N at 1.45 Å and 1 C at 1.50 to 1.53 Å (N–C–C 113 to 116°)", "C2": "2 O at 1.24 and 1.27 Å (124° apart) and 1 C at 1.53 Å", "C3": "1 O at 1.25 Å, 1 N at 1.33 Å (O–C–N 122°) and 1 C at 1.50 Å", "O1 and O3": "1 C at 1.25 to 1.27 Å and 1 Ca at 2.32 to 2.33 Å", "O2": "2 H at 0.98 and 0.99 Å (107° apart) and 1 Ca at 2.33 Å", "O4": "1 C at 1.24 Å", "N": "3 C (1 at 1.33 and 2 at 1.45 Å)", "H1, H2, H5 and H6": "1 C at 1.09 to 1.10 Å", "H3": "1 O at 0.98 Å, facing 1 O at 1.79 Å (O–H···O 178°)", "H4": "1 O at 0.99 Å, facing 1 O at 1.71 Å (O–H···O 171°)"}, "lowest_mixture_of_other_formulas": [{"formula": "(NH4)2CO3·H2O", "space_group": "Pnma", "share_of_atoms": 0.548, "formation_energy_eV_per_atom": -0.855, "structure_is_from": "OQMD"}, {"formula": "C", "share_of_atoms": 0.194}, {"formula": "CaCO3", "space_group": "Pnma", "share_of_atoms": 0.134, "formation_energy_eV_per_atom": -2.484, "structure_is_from": "the Materials Project"}, {"formula": "CaCO3·6H2O", "space_group": "C2/c", "share_of_atoms": 0.124, "formation_energy_eV_per_atom": -1.38, "structure_is_from": "the Materials Project"}], "energy_above_that_mixture_meV_per_atom": 129}, "structure": {"cell": {"a": 7.469, "b": 5.566, "c": 14.359, "beta": 115.19}, "sites": [["Ca", "2a", 0, 0, 0], ["C", "4e", 0.2065, 0.0274, 0.2935], ["C", "4e", 0.2587, 0.2267, 0.2356], ["C", "4e", 0.3472, 0.1775, 0.4662], ["C", "4e", 0.4885, 0.6855, 0.9278], ["O", "4e", 0.1355, 0.2538, 0.142], ["O", "4e", 0.2259, 0.7021, 0.09], ["O", "4e", 0.2175, 0.1631, 0.9408], ["O", "4e", 0.4102, 0.15, 0.7797], ["N", "4e", 0.3475, 0.0104, 0.4004], ["H", "4e", 0.0584, 0.0611, 0.2878], ["H", "4e", 0.2039, 0.6435, 0.7556], ["H", "4e", 0.1952, 0.5443, 0.1104], ["H", "4e", 0.3636, 0.74, 0.1377], ["H", "4e", 0.4102, 0.6443, 0.4214], ["H", "4e", 0.447, 0.1943, 0.6276]], "relaxed_in": "r²SCAN+rVV10", "before_relaxation": {"source": "a measured one from the Crystallography Open Database", "space_group": "P2_1/c", "cell": {"a": 7.594, "b": 5.657, "c": 14.529, "beta": 116.08}, "sites": [["Ca", "2a", 0, 0, 0], ["C", "4e", 0.2001, 0.0399, 0.2954], ["C", "4e", 0.2536, 0.2269, 0.2361], ["C", "4e", 0.3503, 0.1777, 0.4695], ["C", "4e", 0.4833, 0.6768, 0.9253], ["O", "4e", 0.1315, 0.2482, 0.1423], ["O", "4e", 0.2208, 0.7063, 0.0937], ["O", "4e", 0.2245, 0.1637, 0.9481], ["O", "4e", 0.4046, 0.1545, 0.7794], ["N", "4e", 0.3455, 0.019, 0.4018], ["H", "4e", 0.0745, 0.0798, 0.2937], ["H", "4e", 0.1864, 0.6119, 0.7619], ["H", "4e", 0.1966, 0.577, 0.1106], ["H", "4e", 0.331, 0.741, 0.132], ["H", "4e", 0.4111, 0.6766, 0.4158], ["H", "4e", 0.4626, 0.1753, 0.624]]}}, "measured": ["Measured at 301 K: a = 7.594 Å, b = 5.657 Å, c = 14.529 Å and β = 116.08° (Chen et al., CrystEngComm, 2013; COD 7209992). The relaxed volume is 3.6% smaller. In the measured cell, the relaxed fractional coordinates put every atom but H within 0.10 Å of its measured place, and every H within 0.27 Å. A measured place of H is often rough, above all where it was found with X-rays, which hardly see H and put it too near the atom that it is bonded to."], "notes_on_the_results": {"notes": ["DFT reaches this structure both by itself and after a learned potential has taken the relaxation's first steps. No distortion of lower symmetry was looked for, except any that an order of spins or orbitals brings, so the crystal may be unstable against one.", "No moments survive from a start with parallel spins.", "The band gap is indirect, from Γ to the zone-boundary point k = (0, 0.5, 0). The least direct gap lies at a point near k = (0.17, 0.25, 0). Here k is in the reciprocal axes of the conventional cell."]}, "run_times": {"relaxation_and_ground_state": ["The learned potential PET-MAD, first guess at the structure, which DFT may not use (62 atoms): 35 s on 4 vCPUs (AMD EPYC).", "r²SCAN+rVV10 single point, 3 runs (62 atoms): from 16 s (18 k-points, spin-polarised) to 21 s (80 k-points) on 16 vCPUs (AMD EPYC), summing to 54 s.", "r²SCAN+rVV10 relaxation, 2 runs (62 atoms): 22 s (18 k-points, 10 steps) and 43 s (12 k-points, 9 steps) on 16 vCPUs.", "r²SCAN+rVV10 single point with band energies, 2 runs (62 atoms, 18 k-points): 25 s (bands at 71 k-points) and 31 s (bands at 43 k-points) on 16 vCPUs (AMD EPYC).", "Together these used 49 vCPU-minutes."]}}